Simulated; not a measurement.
{"formula": "Li2UI6", "space_group": "P-31c", "property": "effective masses", "method": {"name": "r²SCAN+rVV10 without spin–orbit coupling or phonons, as the bare bands' conductivity masses, averaged over each edge's carriers at 300 K", "program": "The DFT code and BoltzTraP2 26.3.1"}, "notes": ["A carrier's mass is the harmonic mean over directions.", "The distance to the next band is the least at one k-point, among the states within 0.1 eV of the edge.", "The masses are averaged over magnetic domains.", "The moments are held in their order, which a real crystal may have lost at 300 K. Another order, even of nearly the same energy, can halve or double a heavy mass.", "Values are capped at 50 mₑ. A heavier mass is only rough, and the interpolation's noise can make it far too light.", "In reality an actinide's 5f bands are much changed by spin–orbit coupling and by correlation, which are left out, so the figures for any edge that is made of them are only a rough guide.", "The remaining notes are on the crystal's structure and ground state.", "A partly filled 5f shell has several states in r²SCAN, and a calculation can end in one that is up to 0.1 eV per atom above the lowest, with another gap and another ranking of the magnetic orders.", "The ground state's moments on uranium are the spins alone, without the orbital moments that spin–orbit coupling brings. The real moments on uranium, and their order, may be quite different, or they may vanish.", "r²SCAN puts the filled 5f levels of uranium too high and the empty ones too low, so the real gap may be much wider than r²SCAN's, as it was by 1.5 to 2 eV in our tests of three dioxides.", "With spin–orbit coupling a gap in r²SCAN+rVV10 is usually too narrow, so it needn't be nearer the real one than the gap without.", "r²SCAN+rVV10 can choose the wrong magnetic order, or give one to a crystal that really has none."], "caution": "Some of these results are doubtful; see the notes after them.", "structure": {"cell": {"a": 7.371, "c": 13.821}, "sites": [["Li", "2a", 0, 0, 0.25], ["Li", "2c", "1/3", "2/3", 0.25], ["U", "2d", "2/3", "1/3", 0.25], ["I", "12i", -0.0019, 0.3313, 0.6252]], "relaxed_in": "r²SCAN+rVV10", "starting_structure": "a calculated one from the Materials Project"}, "values": {"electron_mass_mₑ": 28, "electron_masses_by_direction_mₑ": {"in the ab plane": 19, "along c": "over 50"}, "electron_density_of_states_mass_mₑ": 14, "effective_density_of_conduction_states_at_300_K_per_cm3": 1.3e+21, "conduction_bottom_at": "M", "distance_to_the_next_conduction_band_of_its_spin_eV": 0.0, "hole_mass_mₑ": 17, "hole_masses_by_direction_mₑ": {"in the ab plane": 12, "along c": "over 50"}, "hole_density_of_states_mass_mₑ": 8.9, "effective_density_of_valence_states_at_300_K_per_cm3": 6.7e+20, "valence_top_at": "Γ", "distance_to_the_next_valence_band_of_its_spin_eV": 0.0}, "ground_state": {"method": "r²SCAN+rVV10", "program": "dft", "energy_above_hull_meV_per_atom": 0, "magnetic_order": "antiferromagnetic", "kind_of_order_is_decided_in_this_method": false}, "notes_on_the_results": {"notes": ["Electrons, whose edge lies at M: 19.2 mₑ in the ab plane and 240 along c, with a harmonic mean of 27.7. Their density-of-states mass, with all bands and valleys, is 13.7 mₑ. At the edge's own wavevector, the next band of its spin lies 0.05 eV higher. Among the states within 0.1 eV of the edge, that vertical distance falls to zero.", "Holes, whose edge lies at Γ: 11.8 mₑ in the ab plane and 280 along c, with a harmonic mean of 17.3. Their density-of-states mass, with all bands and valleys, is 8.94 mₑ. At the edge's own wavevector, the next band of its spin lies 0.03 eV lower. Among the states within 0.1 eV of the edge, that vertical distance falls to zero.", "HSE06 puts the conduction bottom at L, so the electrons' masses may differ from these.", "HSE06 puts the valence top at L, so the holes' masses may differ from these.", "The gap of these bands, 0.98 eV, is well under HSE06's, 2.60, so their edges may be other states than the real ones, or have other shapes.", "The remaining notes are on the crystal's structure and ground state.", "The magnetic order is undecided, since the lowest states are too close to rank with confidence.", "The gap depends on the order: in r²SCAN+rVV10 and on the same k-points, another state, with a net moment of 2.0 μB per formula unit, has a gap that is 0.06 eV narrower.", "A distortion to a lower symmetry strains the crystal by up to 0.3% and shifts atoms by up to 0.01 Å, which is averaged out in the structure that is given."], "on_the_method": {"known_error": "We have no test on magnets or on bands as narrow as its electrons' and holes', whose masses depend strongly on the functional, and whose real carriers often hop as small polarons."}}, "run_times": {"this_property": ["r²SCAN+rVV10 single point with band energies, 5 runs (18 atoms, 75 k-points, spin-polarised): from 9.2 min (bands at 1 k-point) to 17 min (bands at 320 k-points) on 16 vCPUs (AMD EPYC), summing to 63 min.", "BoltzTraP2, band interpolation and Boltzmann transport (18 atoms, 8 bands, 130 irreducible k-points): 2 s on 4 vCPUs (Intel Xeon).", "Together these used 17 vCPU-hours."]}}